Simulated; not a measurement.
{"formula": "SrY3S4", "space_group": "Cmmm", "property": "electric field gradients and quadrupole couplings", "method": {"name": "r²SCAN", "program": "dft", "known_error": "In our tests on 74 crystals, 83 quadrupole couplings of various elements lay typically 10% from the measured ones, and within 25% four times in five, though small ones can be far off."}, "notes": ["The gradients are for atoms at rest. Vzz is the tensor's principal value of largest size. A coupling is the size of eQVzz/h, for the isotope's tabulated quadrupole moment Q (Stone, IAEA, INDC(NDS)-0833, 2021). A site's number counts its element's sites in the structure's order."], "caution": "Some of these results are doubtful; see the notes after them.", "structure": {"cell": {"a": 8.001, "b": 11.273, "c": 3.964}, "sites": [["Sr", "2a", 0, 0, 0], ["Y", "2b", 0.5, 0, 0], ["Y", "4f", 0.25, 0.25, 0.5], ["S", "4h", 0.2621, 0, 0.5], ["S", "4i", 0, 0.2557, 0]], "relaxed_in": "r²SCAN", "starting_structure": "a calculated one from the Alexandria database"}, "values": {"sites": {"Sr": {"Vzz_1e21_V_per_m2": 0.8, "asymmetry": 0.76, "isotope": "87Sr", "quadrupole_coupling_size_MHz": 5.88, "highest_NQR_line_MHz": 0.933}, "Y1": {"Vzz_1e21_V_per_m2": -0.39, "asymmetry": 0.3}, "Y2": {"Vzz_1e21_V_per_m2": 0.44, "asymmetry": 0.86}, "S1": {"Vzz_1e21_V_per_m2": 1.87, "asymmetry": 0.13, "Vzz_axis": "along b (towards a neighbouring Y)", "isotope": "33S", "quadrupole_coupling_size_MHz": 3.14, "highest_NQR_line_MHz": 1.57}, "S2": {"Vzz_1e21_V_per_m2": -1.74, "asymmetry": 0.1, "Vzz_axis": "along b (along its bonds to Sr and Y)", "isotope": "33S", "quadrupole_coupling_size_MHz": 2.91, "highest_NQR_line_MHz": 1.46}}}, "ground_state": {"method": "r²SCAN", "program": "dft", "energy_above_hull_meV_per_atom": 38, "magnetic_order": "none"}, "notes_on_the_results": {"notes": ["By Löwdin's projections, S1's p orbital along the axis of Vzz holds 1.57 electrons, and the two across it 1.59 each on average; S2's p orbital along the axis of Vzz holds 1.60 electrons, and the two across it 1.57 each on average. These counts move charge from anions to cations, so they compare only between sites with like neighbours, and to about 0.03 electron. In our tests an imbalance of under 0.2 electron followed the gradient poorly.", "At Sr, Y1 and Y2, a coarser mesh of k-points may change the gradient by up to a quarter, or by 0.04 × 10²¹ V/m² where it is small.", "Where the asymmetry is near 1, Vzz's sign and axis say little."]}, "run_times": {"this_property": ["r²SCAN single point with electric field gradients, 2 runs (8 atoms): 8 s (1,024 k-points) and 12 s (2,200 k-points) on 16 vCPUs (AMD EPYC).", "r²SCAN single point (8 atoms, 540 k-points): 16 s on 4 vCPUs (AMD EPYC).", "Together these used 6.4 vCPU-minutes."]}}